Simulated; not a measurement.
{"formula": "K3Na2TlF9", "space_group": "P-3m1", "property": "plasma frequency and Fermi velocity", "method": {"name": "r²SCAN", "program": "The DFT code and BoltzTraP2 26.3.1", "known_error": "In our tests on 28 metals, its plasma frequencies missed the measured ones by 13% in the median and were mostly too high, most of all in the magnets Fe and FeSn, at 1.7 and 2.6 times the measured."}, "notes": ["BoltzTraP2 interpolated the bands from 724 irreducible k-points. The sums over the Fermi surface are at 300 K, without spin–orbit coupling. The plasma frequency is Drude's, unscreened. All electrons are taken to have one mean free path λ, which isn't calculated. Correlations that make electrons heavier are left out.", "These are the figures of the magnetic order that is given, and can change much with that order.", "The remaining notes are on the crystal's structure and ground state.", "Without a U, r²SCAN can turn an insulating oxide or halide with moments into a metal.", "r²SCAN can give a metal moments that are too large, or that the real one lacks, and can choose the wrong order."], "caution": "Some of these results are doubtful; see the notes after them.", "values": {"plasma_frequency_eV": 0.64, "rms_fermi_velocity_1e5_m_per_s": 0.61, "resistivity_times_mean_free_path_1e-16_ohm_m2": 88.1, "lowest_plasma_frequency_eV": 0.13, "highest_plasma_frequency_eV": 0.78, "resistivity_times_mean_free_path_along_best_axis_1e-16_ohm_m2": 60.6, "resistivity_times_mean_free_path_along_worst_axis_1e-16_ohm_m2": 958, "spin_polarisation_of_current_percent": -100}, "structure": {"cell": {"a": 6.015, "c": 7.804}, "sites": [["K", "1a", 0, 0, 0], ["K", "2d", "1/3", "2/3", 0.2916], ["Na", "2d", "1/3", "2/3", 0.8255], ["Tl", "1b", 0, 0, 0.5], ["F", "3e", 0.5, 0, 0], ["F", "6i", 0.1624, 0.8376, 0.6678]], "relaxed_in": "r²SCAN", "starting_structure": "a calculated one from the Alexandria database"}, "ground_state": {"method": "r²SCAN", "program": "dft", "energy_above_hull_meV_per_atom": 68, "magnetic_order": "ferromagnetic", "kind_of_order_is_decided_in_this_method": false}, "notes_on_the_results": {"notes": ["The plasma frequency is 0.78 eV in the ab plane and 0.13 along c, with a root mean square of 0.64.", "The resistivity times λ is 60.6 × 10⁻¹⁶ Ω m² in the ab plane and 958 along c, with a harmonic mean of 88.1.", "The mean plasma frequency is 0.02 eV for the majority spin and 0.64 eV for the minority spin, which add in squares. In these sums the two spins have 0.00 and 0.69 states per eV and atom. With one relaxation time, the current's spin polarisation is 100%, in favour of the minority spin.", "A plasma frequency under 0.2 eV may be mostly the k-mesh's noise.", "The remaining notes are on the crystal's structure and ground state.", "The magnetic order is undecided, since the lowest states are too close to rank with confidence.", "The ground state's Fermi level lies about 0.1 eV below a gap of about 4.6 eV, with 1 hole between them for every 15 atoms."]}, "run_times": {"this_property": ["r²SCAN single point with band energies, 8 runs (15 atoms, 486 k-points, spin-polarised): from 18 s (bands at 50 k-points) to 2.8 min (bands at 362 k-points) on 16 vCPUs, summing to 8.6 min.", "BoltzTraP2, band interpolation and Boltzmann transport, 4 runs (15 atoms, 9 bands): from 4 s (50 irreducible k-points) to 6 s (724 irreducible k-points) on 4 vCPUs (Intel Xeon), summing to 18 s.", "Together these used 2.3 vCPU-hours."]}}